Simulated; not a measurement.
{"formula": "SrMgIn2", "space_group": "Cmcm", "property": "Bader charges", "method": {"name": "r²SCAN, with Bader's analysis of the density", "program": "our DFT code", "known_error": "In our tests on over 100 crystals, our DFT code's and VASP's mean charges of an element differed by 0.01 e in the median, and by about 0.3 e at most, in perchlorates, where our DFT code's match a calculation with all the electrons."}, "notes": ["A Bader charge is not an oxidation state: in a salt it's usually smaller, and in an alloy it also counts how the atoms share the space.", "Our own script averages the atoms' charges, and gives any maximum of the density on a bond between two like atoms of a non-metal or metalloid to those atoms.", "Electrons between the atoms, as in an electride, count as an atom's unless the density has a maximum there."], "structure": {"cell": {"a": 5.063, "b": 11.961, "c": 7.47}, "sites": [["Sr", "4c", 0, 0.0899, 0.25], ["Mg", "4c", 0, 0.7943, 0.25], ["In", "8f", 0, 0.3785, 0.0535]], "relaxed_in": "r²SCAN", "starting_structure": "a calculated one from the Alexandria database"}, "values": {"mean_charges_e": {"Sr": 1.31, "Mg": 1.28, "In": -1.3}, "mean_basin_volumes_Å3": {"Sr": 21.6, "Mg": 10.2, "In": 40.7}}, "ground_state": {"method": "r²SCAN", "program": "our DFT code", "energy_above_hull_meV_per_atom": 53, "magnetic_order": "none"}, "notes_on_the_results": {"notes": ["The remaining notes are on the crystal's structure and ground state.", "Another structure of this formula, one from Alexandria in space group Pnma, lies 27 meV per atom below the crystal."]}, "run_times": {"this_property": ["Our DFT code, r²SCAN single point with Bader charges (8 atoms, 480 k-points): 42 s on 4 vCPUs (Intel Xeon)."]}}